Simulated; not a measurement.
{"formula": "CsIrHBr6", "space_group": "P1", "property": "effective masses", "method": {"name": "r²SCAN+rVV10 without spin–orbit coupling or phonons, as the bare bands' conductivity masses, averaged over each edge's carriers at 300 K", "program": "The DFT code and BoltzTraP2 26.3.1"}, "notes": ["A carrier's mass is the harmonic mean over directions.", "The distance to the next band is the least at one k-point, among the states within 0.1 eV of the edge.", "Spin–orbit coupling on its heavy atoms can change the masses markedly.", "The moments are held in their order, which a real crystal may have lost at 300 K. Another order, even of nearly the same energy, can halve or double a heavy mass.", "The remaining notes are on the crystal's structure and ground state.", "Without a U, the gap in r²SCAN+rVV10 of a compound with moments on an open d shell can be several times too narrow.", "The magnetic orders were compared without spin–orbit coupling, which is strong on Ir, and can change which is lowest.", "r²SCAN+rVV10 can choose the wrong magnetic order, or give one to a crystal that really has none."], "caution": "Some of these results are doubtful; see the notes after them.", "values": {"electron_mass_mₑ": 7.3, "electron_masses_by_direction_mₑ": {"at 4° from the normal to the bc plane": 3.0, "at 4° from [011]": 19, "at 8° from [01−1]": 36}, "electron_density_of_states_mass_mₑ": 11, "effective_density_of_conduction_states_at_300_K_per_cm3": 9.4e+20, "distance_to_the_next_conduction_band_of_its_spin_eV": 1.75, "hole_mass_mₑ": 4.3, "hole_masses_by_direction_mₑ": {"at 4° from a": 2.8, "at 7° from the normal to the ac plane": 4.7, "at 8° from c": 7.9}, "hole_density_of_states_mass_mₑ": 3.4, "effective_density_of_valence_states_at_300_K_per_cm3": 1.6e+20, "distance_to_the_next_valence_band_of_its_spin_eV": 0.04}, "structure": {"cell": {"a": 6.024, "b": 6.499, "c": 7.225, "alpha": 89.3, "beta": 91.65, "gamma": 94.62}, "sites": [["Cs", "1a", 0, 0, 0], ["Ir", "1a", 0.7576, 0.326, 0.4993], ["H", "1a", 0.3048, 0.5511, 0.4034], ["Br", "1a", -0.0087, 0.4955, 0.7502], ["Br", "1a", 0.0179, 0.5016, 0.2692], ["Br", "1a", 0.5106, 0.1567, 0.7247], ["Br", "1a", 0.5323, 0.1792, 0.2351], ["Br", "1a", 0.5289, 0.6361, 0.4939], ["Br", "1a", 0.9856, 0.0289, 0.5031]], "relaxed_in": "r²SCAN+rVV10", "starting_structure": "a calculated one from the Alexandria database"}, "ground_state": {"method": "r²SCAN+rVV10", "program": "dft", "energy_above_hull_meV_per_atom": 85, "magnetic_order": "antiferromagnetic"}, "notes_on_the_results": {"notes": ["HSE06 puts a band edge in another valley, so the masses may differ from these.", "The gap of these bands, 0.13 eV, is well under HSE06's, 0.98, so their edges may be other states than the real ones, or have other shapes.", "The magnetic cell is twice as large as the crystal's primitive cell. That folds the bands, so the next band can be the same one, brought from another wavevector."], "on_the_method": {"known_error": "We have no test on magnets or on bands as narrow as its electrons' and holes', whose masses depend strongly on the functional, and whose real carriers often hop as small polarons."}}, "run_times": {"this_property": ["r²SCAN+rVV10 single point with band energies, 6 runs (18 atoms, 180 k-points, spin-polarised): from 30 s (bands at 1 k-point) to 3.0 min (bands at 305 k-points) on 16 vCPUs, summing to 8.7 min.", "BoltzTraP2, band interpolation and Boltzmann transport (18 atoms, 12 bands, 585 irreducible k-points): 10 s on 4 vCPUs (AMD EPYC).", "Together these used 2.3 vCPU-hours."]}}